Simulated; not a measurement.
{"formula": "Fr2RbVF6", "space_group": "R-3m", "property": "magnetic ground state among collinear orders", "method": {"name": "r²SCAN+U (U = 1 eV on V)", "program": "dft", "known_error": "On oxides and halides with a U in our tests, it told rightly whether a magnet has a net moment or is an antiferromagnet in 158 of 184, missed measured ordered moments by 0.3 μB on average, and gave an order to 10 of 11 that really have none."}, "notes": ["The moments are spins alone, and a site's is that within a sphere whose radius is about 0.4 of its atom's shortest bond.", "The values with spin–orbit coupling rest on a further run, with no atom moved and the spins started along c. All the others leave it out.", "Nearly all the compounds of Fr from which the hull is built are copies of like elements' compounds, so a missing competing phase is likelier than usual.", "In our tests on five chlorides and bromides, the gap in r²SCAN with a U was up to 1.5 eV too narrow. We have tested no fluoride, whose gap may be several eV too narrow.", "With a U, an order of the d orbitals can distort a crystal far more than it really does."], "caution": "Some of these results are doubtful; see the notes after them.", "values": {"magnetic_order": "ferromagnetic", "kind_of_order_is_decided_in_this_method": false, "net_moment_μB_per_formula_unit": 2.0, "magnetisation_T": 0.12, "site_moments_μB": {"V": 1.55}, "with_spin_orbit": {"sizes_of_spin_moments_μB": {"V": 1.55}, "net_spin_moment_μB_per_formula_unit": 2.0}, "without_it_on_the_same_k_points": {"sizes_of_spin_moments_μB": {"V": 1.55}, "net_spin_moment_μB_per_formula_unit": 2.0}, "list_of_orders": [{"order": "spins opposed in 1/3 of the V–V pairs at 6.57 Å and 2/3 at 6.60 Å", "energy_meV_per_magnetic_atom": -0.9}, {"order": "spins opposed in 2/3 of the V–V pairs at 6.57 Å and 2/3 at 6.60 Å", "energy_meV_per_magnetic_atom": -0.9}, {"order": "spins opposed in 2/3 of the V–V pairs at 6.57 Å and 1/3 at 6.60 Å", "energy_meV_per_magnetic_atom": -0.9}, {"order": "spins opposed in 2/3 of the V–V pairs at 6.57 Å and half at 6.60 Å", "energy_meV_per_magnetic_atom": -0.8}, {"order": "parallel spins", "energy_meV_per_magnetic_atom": 0}]}, "structure": {"cell": {"a": 6.57, "c": 16.194}, "sites": [["Fr", "6c", 0, 0, 0.2492], ["Rb", "3a", 0, 0, 0], ["V", "3b", 0, 0, 0.5], ["F", "18h", 0.14, 0.86, 0.5697]], "relaxed_in": "r²SCAN+U (U = 1 eV on V)", "starting_structure": "a guess, made by putting other elements into another crystal's structure, with its cell estimated from like compounds, by learned potentials and a fit to DFT's volumes"}, "ground_state": {"method": "r²SCAN+U", "program": "dft", "energy_above_hull_meV_per_atom": 0}, "notes_on_the_results": {"notes": ["By their coarse meshes of k-points, the list's energies can be several meV off.", "The lowest orders that were compared lie within 1 meV per magnetic atom of each other, so in this method the crystal would order only below about 10 K, if at all, unless other pairs of spins couple more strongly.", "The crystal's structure is within 0.1 Å of space group Fm-3m.", "The crystal's relaxation began in space group R-3 with 10 atoms in the primitive cell, and ended within 0.03 Å of the higher symmetry of space group R-3m.", "The magnetic order is undecided, since the lowest states are too close to rank with confidence. One of them has opposed spins and no net moment, and the values are for another.", "This is the lowest state found from eight collinear starts. The list's distances and energies, per V, are from rougher runs with fewer k-points, on the structure relaxed from parallel spins. The differences below zero are too small for those runs to tell, and the lowest had no final run. The list leaves out further states, from −0.8 up.", "The electrons with a U may settle in several states, and this is the lowest that a search found in this cell. The orbitals with a U have less symmetry than the starting structure, and the atoms were free to follow. A run that starts from free atoms' orbitals, with high parallel spins, ends instead in a metal. Before DFT's relaxation, which may have begun from a structure that a learned potential had relaxed, that lies 46 meV per atom above the lowest state that a search of the orbitals finds."]}}